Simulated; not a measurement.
{"formula": "SbSe", "space_group": "P-3m1", "property": "shifts of the vibrations at Γ with pressure", "method": {"name": "harmonic modes at Γ, from force constants by displacements in r²SCAN+rVV10, in cells with 2% less and more volume, with the shape and atoms relaxed", "program": "The DFT code, with our own scripts for the modes and their slopes", "known_error": "In our only test on a metal, Sb, the slope was nearly twice the measured one, while in 14 insulators without moments, half of 62 measured slopes, all under 10 cm⁻¹ per GPa, were met within 0.4."}, "notes": ["A Grüneisen parameter is −d ln ν/d ln V, and a slope is that times the frequency over the bulk modulus, both at zero pressure and 0 K.", "Under 50 cm⁻¹ neither a Grüneisen parameter nor a slope counts as a value, since a small error in the forces can change them much.", "In our tests, two codes' Grüneisen parameters differed by up to 0.15 for lines above 170 cm⁻¹, and mostly by up to 0.4 for those from 90 to 150, and none under 90 was compared. For a line near 90 cm⁻¹ that pressure softens fast, they were −5.9 and −4.4.", "In our tests on 20 non-magnetic metals in r²SCAN, 1.5 times the k-points along each axis changed the highest line's Grüneisen parameter by 3% or less in 18, and by 10 and 14% in the other two.", "The k-points can move a metal's low modes far: in our tests a denser mesh raised one by half in one metal, and made a large imaginary one real in another.", "The values leave out spin–orbit coupling."], "caution": "Some of these results are doubtful; see the notes after them.", "values": {"highest_mode_slope_cm-1_per_GPa": 1.1, "highest_mode_gruneisen_parameter": 0.16, "least_gruneisen_parameter_of_modes_from_50_cm-1": -0.09, "modes": [{"frequency_cm-1": 16, "symmetry": "Eg", "allowed_in": "Raman", "gruneisen_parameter": null, "slope_cm-1_per_GPa": null, "kinetic_energy_and_motion": "Sb 65%, Se 35%"}, {"frequency_cm-1": 24, "symmetry": "Eu", "allowed_in": "infrared", "gruneisen_parameter": null, "slope_cm-1_per_GPa": null, "kinetic_energy_and_motion": "Sb 96%"}, {"frequency_cm-1": 26, "symmetry": "A1g", "allowed_in": "Raman", "gruneisen_parameter": null, "slope_cm-1_per_GPa": null, "kinetic_energy_and_motion": "Sb 50%, Se 50%"}, {"frequency_cm-1": 31, "symmetry": "A2u", "allowed_in": "infrared", "gruneisen_parameter": null, "slope_cm-1_per_GPa": null, "kinetic_energy_and_motion": "Sb 89%"}, {"frequency_cm-1": 49, "symmetry": "Eu", "allowed_in": "infrared", "gruneisen_parameter": null, "slope_cm-1_per_GPa": null, "kinetic_energy_and_motion": "Sb 76%, Se 24%"}, {"frequency_cm-1": 49, "symmetry": "Eg", "allowed_in": "Raman", "gruneisen_parameter": null, "slope_cm-1_per_GPa": null, "kinetic_energy_and_motion": "Sb 77%, Se 23%"}, {"frequency_cm-1": 72, "symmetry": "Eu", "allowed_in": "infrared", "gruneisen_parameter": 3.0, "slope_cm-1_per_GPa": 7.4, "kinetic_energy_and_motion": "Se 58%, Sb 42%; stretches Sb–Se"}, {"frequency_cm-1": 79, "symmetry": "A2u", "allowed_in": "infrared", "gruneisen_parameter": 0.7, "slope_cm-1_per_GPa": 1.9, "kinetic_energy_and_motion": "Sb 50%, Se 50%"}, {"frequency_cm-1": 83, "symmetry": "A1g", "allowed_in": "Raman", "gruneisen_parameter": 1.2, "slope_cm-1_per_GPa": 3.4, "kinetic_energy_and_motion": "Sb 51%, Se 49%"}, {"frequency_cm-1": 84, "symmetry": "Eg", "allowed_in": "Raman", "gruneisen_parameter": 4.1, "slope_cm-1_per_GPa": 11.8, "kinetic_energy_and_motion": "Se 66%, Sb 34%; stretches Sb–Se"}, {"frequency_cm-1": 127, "symmetry": "Eu", "allowed_in": "infrared", "gruneisen_parameter": 0.6, "slope_cm-1_per_GPa": 2.6, "kinetic_energy_and_motion": "Se 76%, Sb 24%; stretches Sb–Se"}, {"frequency_cm-1": 130, "symmetry": "Eg", "allowed_in": "Raman", "gruneisen_parameter": 0.7, "slope_cm-1_per_GPa": 3.3, "kinetic_energy_and_motion": "Se 78%, Sb 22%; stretches Sb–Se"}, {"frequency_cm-1": 134, "symmetry": "Eu", "allowed_in": "infrared", "gruneisen_parameter": 0.4, "slope_cm-1_per_GPa": 1.9, "kinetic_energy_and_motion": "Se 99%; stretches Sb–Se"}, {"frequency_cm-1": 135, "symmetry": "Eg", "allowed_in": "Raman", "gruneisen_parameter": 0.6, "slope_cm-1_per_GPa": 2.8, "kinetic_energy_and_motion": "Se 98%; stretches Sb–Se"}, {"frequency_cm-1": 150, "symmetry": "A2u", "allowed_in": "infrared", "gruneisen_parameter": 0.2, "slope_cm-1_per_GPa": 1.2, "kinetic_energy_and_motion": "Se 97%; stretches Sb–Se"}, {"frequency_cm-1": 155, "symmetry": "A1g", "allowed_in": "Raman", "gruneisen_parameter": 0.4, "slope_cm-1_per_GPa": 2.1, "kinetic_energy_and_motion": "Se 100%; stretches Sb–Se"}, {"frequency_cm-1": 166, "symmetry": "Eg", "allowed_in": "Raman", "gruneisen_parameter": 0.2, "slope_cm-1_per_GPa": 1.0, "kinetic_energy_and_motion": "Sb 100%; stretches Sb–Sb"}, {"frequency_cm-1": 183, "symmetry": "A2u", "allowed_in": "infrared", "gruneisen_parameter": -0.09, "slope_cm-1_per_GPa": -0.6, "kinetic_energy_and_motion": "Se 53%, Sb 47%; stretches Sb–Se"}, {"frequency_cm-1": 193, "symmetry": "A1g", "allowed_in": "Raman", "gruneisen_parameter": 0.18, "slope_cm-1_per_GPa": 1.2, "kinetic_energy_and_motion": "Se 50%, Sb 50%; stretches Sb–Se"}, {"frequency_cm-1": 200, "symmetry": "A1g", "allowed_in": "Raman", "gruneisen_parameter": -0.09, "slope_cm-1_per_GPa": -0.6, "kinetic_energy_and_motion": "Sb 84%, Se 16%; stretches Sb–Sb"}, {"frequency_cm-1": 203, "symmetry": "A2u", "allowed_in": "infrared", "gruneisen_parameter": 0.17, "slope_cm-1_per_GPa": 1.1, "kinetic_energy_and_motion": "Se 50%, Sb 50%; stretches Sb–Se"}, {"frequency_cm-1": 203, "symmetry": "A1g", "allowed_in": "Raman", "gruneisen_parameter": 0.16, "slope_cm-1_per_GPa": 1.1, "kinetic_energy_and_motion": "Sb 65%, Se 35%"}], "bulk_modulus_GPa": 29, "percent_change_of_axes_for_1_percent_of_volume": {"a": 0.09, "c": 0.82}}, "structure": {"cell": {"a": 4.076, "c": 23.393}, "sites": [["Sb", "2c", 0, 0, 0.1244], ["Sb", "2d", "1/3", "2/3", 0.2826], ["Sb", "2d", "1/3", "2/3", 0.5345], ["Se", "2c", 0, 0, 0.3483], ["Se", "2d", "1/3", "2/3", 0.0596], ["Se", "2d", "1/3", "2/3", 0.796]], "relaxed_in": "r²SCAN+rVV10", "starting_structure": "a calculated one, made by putting other elements into a structure from the Materials Project or the Crystallography Open Database and relaxing it with the learned potential PET-OMat"}, "ground_state": {"method": "r²SCAN+rVV10", "program": "dft", "energy_above_hull_meV_per_atom": 22, "magnetic_order": "none"}, "notes_on_the_results": {"notes": ["If it's really a metal, free electrons largely hide the infrared lines.", "The lowest frequency is too near zero to tell whether the crystal would distort, since for such a vibration a real one under 20 cm⁻¹ can't be told from an imaginary one.", "A separate calculation of its harmonic spectrum, by frozen waves, found no imaginary mode at its own wavevectors.", "The remaining notes are on the crystal's structure and ground state.", "Learned potentials relaxed some other structures of this formula and put them higher, and DFT didn't calculate them, so one may still be lower.", "The ground state's bands, in r²SCAN+rVV10, touch or overlap only slightly, and that functional can close a real gap."]}, "run_times": {"this_property": ["r²SCAN+rVV10 relaxation in a fixed cell, 7 runs (12 atoms, 144 k-points): from 5 s (1 step) to 14 s (4 steps) on 16 vCPUs, summing to 74 s.", "r²SCAN+rVV10 finite-difference Γ-point phonons with their ground state, 3 runs (12 atoms, 288 k-points): 8.5 to 9.2 min each on 16 vCPUs (AMD EPYC), summing to 26 min.", "Together these used 7.4 vCPU-hours."]}}